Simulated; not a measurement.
{"formula": "AlSiP", "space_group": "P3m1", "property": "Seebeck coefficient against doping and temperature", "of": {"carriers": "electrons"}, "method": {"name": "Boltzmann equation at a constant relaxation time, on HSE06's bands with spin–orbit coupling, as our own script fitted them to its levels and r²SCAN's", "program": "The DFT code and BoltzTraP2 26.3.1", "known_error": "In our only tests with gaps over 1 eV in r²SCAN, on three oxides and TiCoSb, whose gaps reach 2.2 eV, it fell short of all 14 measured coefficients, typically by a third. Our checks add no k-points between the lines that a note describes, so a value can occasionally be off by several times what they show, above all where many bands cross near an edge, as in a supercell."}, "notes": ["Each mass is that of one parabolic band with as many electrons and the same conductivity or Seebeck coefficient.", "The values without an axis are for grains of all orientations side by side.", "While one sign of carrier conducts, the coefficient depends on how the relaxation time changes with energy, and not on its length. The second set of values has scattering in proportion to the density of states, which in doped crystals missed measurements by more, nearly always falling short, and sometimes had the wrong sign.", "Doping only moves the Fermi level in the static crystal's bands, which is crude at 10²¹ per cm³. Phonon drag and polarons are left out, and whether the crystal can be so doped or so heated isn't calculated.", "The remaining notes are on the crystal's structure and ground state.", "The gap in r²SCAN is typically 20 to 30% too narrow, by our tests."], "caution": "Some of these results are doubtful; see the notes after them.", "structure": {"cell": {"a": 3.865, "c": 9.527}, "sites": [["Al", "1a", 0, 0, 0], ["Al", "1b", "1/3", "2/3", 0.3331], ["Si", "1a", 0, 0, 0.7401], ["Si", "1c", "2/3", "1/3", 0.6586], ["P", "1b", "1/3", "2/3", 0.0863], ["P", "1c", "2/3", "1/3", 0.4181]], "relaxed_in": "r²SCAN", "starting_structure": "a calculated one from the Alexandria database"}, "values": {"net_doping_per_cm3": [1e+18, 1e+19, 1e+20, 1e+21], "seebeck_coefficient_microvolt_per_K": {"300 K": [-490, -294, -121, -38], "600 K": [-584, -387, -200, -75], "900 K": [-645, -447, -256, -108]}, "seebeck_coefficient_with_scattering_by_density_of_states_microvolt_per_K": {"300 K": [-443, -249, -83, -14], "600 K": [-529, -332, -147, -35], "900 K": [-583, -385, -195, -59]}, "seebeck_coefficient_by_axis_microvolt_per_K": {"a": {"300 K": [-490, -294, -122, -41], "600 K": [-586, -389, -202, -81], "900 K": [-650, -452, -261, -115]}, "c": {"300 K": [-488, -293, -119, -31], "600 K": [-580, -382, -194, -62], "900 K": [-635, -438, -245, -93]}}, "conductivity_over_relaxation_time_1e18_per_ohm_m_s": {"300 K": [0.081, 0.8, 7.7, 63], "600 K": [0.075, 0.75, 7.3, 63], "900 K": [0.071, 0.71, 7.0, 63]}, "conductivity_over_relaxation_time_by_axis_1e18_per_ohm_m_s": {"a": {"300 K": [0.078, 0.78, 7.5, 65], "600 K": [0.073, 0.73, 7.1, 65], "900 K": [0.07, 0.7, 6.9, 66]}, "c": {"300 K": [0.087, 0.86, 8.2, 61], "600 K": [0.079, 0.79, 7.6, 59], "900 K": [0.073, 0.72, 7.0, 57]}}, "undoped_seebeck_coefficient_microvolt_per_K": {"900 K": -262}, "undoped_seebeck_coefficient_with_scattering_by_density_of_states_microvolt_per_K": {"900 K": -410}, "undoped_seebeck_coefficient_by_axis_microvolt_per_K": {"a": {"900 K": -100}, "c": {"900 K": -746}}, "undoped_conductivity_over_relaxation_time_1e18_per_ohm_m_s": {"900 K": 0.0005}, "undoped_conductivity_over_relaxation_time_by_axis_1e18_per_ohm_m_s": {"a": {"900 K": 0.00057}, "c": {"900 K": 0.00038}}, "undoped_carriers_of_each_sign_per_cm3": {"900 K": 4400000000000000.0}, "fermi_level_above_the_conduction_band_bottom_eV": {"300 K": [-0.08, -0.02, 0.07, 0.32], "600 K": [-0.22, -0.1, 0.04, 0.3], "900 K": [-0.39, -0.21, -0.01, 0.29]}, "conductivity_mass_in_electron_masses": {"300 K": [0.35, 0.35, 0.37, 0.44], "600 K": [0.37, 0.38, 0.39, 0.45], "900 K": [0.4, 0.4, 0.41, 0.45]}, "seebeck_mass_in_electron_masses": {"300 K": [0.97, 0.97, 0.98, 1.3], "600 K": [1.0, 1.0, 1.0, 1.3], "900 K": [1.1, 1.1, 1.1, 1.3]}, "highest_power_factor_over_relaxation_time_1e10_W_per_m_K2_s": {"300 K": 11, "600 K": 36, "900 K": 73}, "doping_at_that_power_factor_per_cm3": {"300 K": 8e+19, "600 K": 1e+21, "900 K": 1e+21}, "seebeck_coefficient_at_that_power_factor_microvolt_per_K": {"300 K": -135, "600 K": -75, "900 K": -108}, "with_a_coefficient_of_at_least_100_microvolt_per_K": {"highest_power_factor_over_relaxation_time_1e10_W_per_m_K2_s": {"600 K": 34}, "doping_at_that_power_factor_per_cm3": {"600 K": 5e+20}, "seebeck_coefficient_at_that_power_factor_microvolt_per_K": {"600 K": -101}}, "gap_of_these_bands_eV": 1.63}, "ground_state": {"method": "r²SCAN", "program": "dft", "energy_above_hull_meV_per_atom": 58, "magnetic_order": "none"}, "notes_on_the_results": {"notes": ["The bands are r²SCAN's, corrected by a fit to HSE06's own levels at 61 k-points. Near the edges the fit misses a point that is left out of it by about 2 meV, on average.", "The bands have a gap of 1.63 eV, against a gap of 1.27 eV in r²SCAN with spin–orbit coupling.", "Within 0.3 eV of their bottom, the conduction bands have minima at M (3 valleys). Valleys with a barrier of under 15 meV between them count as one. Where two bands cross, the interpolation can make the crossing look like a valley.", "The sums count the calculated bands' states within 1.2 eV of the band edges, with BoltzTraP2's limit on the Fermi function's argument (fd._FD_XMAX) set to 60. For the second set, our script finds the mean squared velocity at each energy in bins of 0.005 meV, on up to eight randomly shifted k-meshes.", "BoltzTraP2 interpolated the bands from 792 k-points that symmetry leaves distinct, and misses further points near the edges by about 1 meV. The crystal's lattice planes lie up to 9.5 Å apart, so each k-point near a band edge was put on a line of 16 across the zone, at right angles to those planes. As a check, the sums were repeated with lines of half as many, and with a Fourier series that is smoother from one line to the next, each time with other random shifts. That changes the given tables of Seebeck coefficients and conductivities by 1% or less, with a coefficient's size taken as at least 86 μV/K and at most 500.", "The undoped values hang on the gap, and the coefficient above all on the assumption that electrons and holes have the same relaxation time. At 900 K they hold only for a perfect crystal, since a real one's defects can outnumber so few carriers. At 300 and 600 K so few carriers cross the gap that they aren't given.", "The highest power factor is sought among the dopings of 10¹⁷ to 10²¹ per cm³ that give the coefficient the carriers' own sign, and leave the Fermi level within 0.5 eV of the gap. At 600 and 900 K it is still rising at one of those limits. At 600 K its coefficient is under 100 μV/K in size, so the carriers' own conduction of heat would leave a poor thermoelectric."]}, "run_times": {"this_property": ["r²SCAN+SOC single point with band energies, 3 runs (6 atoms, 72 k-points): from 7 s (bands at 164 k-points) to 12 s (bands at 179 k-points) on 16 vCPUs (AMD EPYC), summing to 28 s.", "r²SCAN+SOC single point with band energies (6 atoms, 72 k-points, bands at 13 k-points): 10 s on 4 vCPUs (AMD EPYC).", "Gaussian-process model of a hybrid's correction to the bands, 3 runs: 1 s each on 4 vCPUs (AMD EPYC), summing to 3 s.", "HSE06+SOC single point with band energies, 2 runs (6 atoms, 81 k-points, light settings): 66 s (bands at 20 k-points) and 73 s (bands at 28 k-points) on 16 vCPUs (AMD EPYC).", "r²SCAN+SOC single point with band energies, 2 runs (6 atoms, 72 k-points, bands at 225 k-points): 12 to 44 s each on 16 vCPUs (Intel Xeon).", "BoltzTraP2, band interpolation and Boltzmann transport, 3 runs (6 atoms, 16 bands): from 24 s (792 irreducible k-points) to 28 s (616 irreducible k-points) on 4 vCPUs (AMD EPYC), summing to 77 s.", "BoltzTraP2, band interpolation and search for valleys (6 atoms, 16 bands, 348 irreducible k-points): 5 s on 4 vCPUs (AMD EPYC).", "Together these used 66 vCPU-minutes."]}}